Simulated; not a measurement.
{"formula": "CsBiSnCl6", "space_group": "P312", "property": "band gap", "method": {"name": "HSE06, without phonons or spin–orbit coupling, but for the values that name the coupling", "program": "dft", "known_error": "In our tests on 56 compounds of Tl, Pb or Bi, HSE06 without spin–orbit coupling missed the measured gap by 0.5 eV on average, and was usually too wide."}, "notes": ["HSE06's band edges were sought on its k-mesh, at points where the ground state's bands lie at or near their edges, and where its own levels pointed to a narrower gap. So a place that symmetry doesn't fix is usually taken from those bands, and is only rough.", "The change that spin–orbit coupling makes to the gap is from HSE06 made self-consistent with it.", "In our tests on 16 gaps under 4 eV, HSE06 with the coupling was 0.2 eV narrower than measured on average, and it can be 1 eV narrower in an ionic crystal.", "Coordinates of k are in the reciprocal axes of the conventional cell."], "values": {"band_gap_eV": 3.74, "gap_type": "indirect", "valence_top_at": "near k = (0.67, −0.33, 0.33)", "conduction_bottom_at": "A", "least_direct_gap_eV": 3.81, "least_direct_gap_at": "A", "band_gap_with_spin_orbit_eV": 2.95, "gap_type_with_spin_orbit": "direct, or nearly so", "least_direct_gap_with_spin_orbit_eV": 2.95}, "structure": {"cell": {"a": 7.275, "c": 7.255}, "sites": [["Cs", "1a", 0, 0, 0], ["Bi", "1d", "1/3", "2/3", 0.5], ["Sn", "1f", "2/3", "1/3", 0.5], ["Cl", "6l", 0.0126, 0.3872, 0.2784]], "relaxed_in": "r²SCAN+rVV10", "starting_structure": "a calculated one from the Alexandria database"}, "ground_state": {"method": "r²SCAN+rVV10", "program": "dft", "energy_above_hull_meV_per_atom": 68, "band_gap_eV": 3.19, "band_gap_with_spin_orbit_eV": 2.39, "magnetic_order": "none"}, "run_times": {"this_property": ["HSE06 single point with band energies, 2 runs (9 atoms): 12 s (12 k-points, bands at 2 k-points) and 18 s (3×3×3 k-mesh, bands at 4 k-points) on 16 vCPUs (AMD EPYC).", "HSE06+SOC single point with band energies (9 atoms, 12 k-points, bands at 2 k-points): 61 s on 16 vCPUs (AMD EPYC).", "Together these used 24 vCPU-minutes."]}}